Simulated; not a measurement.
{"series": "Responses to fields and strains: HfO2 with 2n Y on cation sites, n Ti on cation sites and n anion vacancies, in a cell of 32 formula units, stress-free", "what_changes": "the number n", "about": "These values are gathered from the members' own records, and the series may have further members that aren't given here. A pair of members is compared in the methods that have both. The methods disagree on it if two put it in opposite orders, each by more than any stated margin, and it's otherwise too close to tell if one is within that margin. Signs are counted likewise. A percentage is null where the mean size is within the margin. Agreement between methods doesn't show that they're right.", "quantities": [{"quantity": "the polar phase's mean static permittivity", "methods_and_checks": ["DFT, for one domain at 0 K, from structures that the learned potential PET-MAD proposed. Each functional has its own relaxations. Against measurements, the static permittivity of stress-free cells in r²SCAN+rVV10 had errors of −31 to +145% (8 values) in HfO2 and its alloys and −11 to +27% (6 values) in ZrO2 and its alloys."], "members": [{"member": "n = 0 (Hf32O64)", "r²SCAN+rVV10": 20.9, "r²SCAN": 21.6, "PBEsol": 22.3, "LDA": 21.1, "HSE06": 20.8}, {"member": "n = 1 (Hf29Y2TiO63)", "r²SCAN+rVV10": 22.0, "r²SCAN": 22.9, "PBEsol": 23.4, "LDA": 22.1, "HSE06": 22.4}, {"member": "n = 2 (Hf26Y4Ti2O62)", "note": "In every method the polar cell lies 25% of the way from the pure phase to the antipolar phase, so its piezoelectric constants can be far from an undistorted one's.", "r²SCAN+rVV10": 23.0, "r²SCAN": 23.6, "PBEsol": 24.4, "LDA": 23.3, "HSE06": 22.9}], "agreement": {"margin": 0.2, "all methods": {"on_each_member's_sign": {"agree": 3, "disagree": 0}, "on_each_pair's_order": {"agree": 3, "disagree": 0}}, "r²SCAN against r²SCAN+rVV10": {"on_each_member's_sign": {"agree": 3, "disagree": 0}, "on_each_pair's_order": {"agree": 3, "disagree": 0}, "mean_difference": 0.733, "mean_absolute_difference_as_percent_of_the_mean_size": 3.3, "mean_absolute_difference_in_changes_between_members_as_percent_of_their_mean_size": 14.3}, "PBEsol against r²SCAN+rVV10": {"on_each_member's_sign": {"agree": 3, "disagree": 0}, "on_each_pair's_order": {"agree": 3, "disagree": 0}, "mean_difference": 1.4, "mean_absolute_difference_as_percent_of_the_mean_size": 6.4, "mean_absolute_difference_in_changes_between_members_as_percent_of_their_mean_size": 0.0}, "LDA against r²SCAN+rVV10": {"on_each_member's_sign": {"agree": 3, "disagree": 0}, "on_each_pair's_order": {"agree": 3, "disagree": 0}, "mean_difference": 0.2, "mean_absolute_difference_as_percent_of_the_mean_size": 0.9, "mean_absolute_difference_in_changes_between_members_as_percent_of_their_mean_size": 9.5}, "HSE06 against r²SCAN+rVV10": {"on_each_member's_sign": {"agree": 3, "disagree": 0}, "on_each_pair's_order": {"agree": 3, "disagree": 0}, "mean_difference": 0.0667, "mean_absolute_difference_as_percent_of_the_mean_size": 0.9, "mean_absolute_difference_in_changes_between_members_as_percent_of_their_mean_size": 23.8}}}, {"quantity": "the polar phase's e33, in C/m²", "methods_and_checks": ["DFT, for one domain at 0 K, from structures that the learned potential PET-MAD proposed. Each functional has its own relaxations. Signs are for an axis along the polarisation, as counted from the fluorite structure. This quantity wasn't checked against measurements in HfO2 or ZrO2."], "members": [{"member": "n = 0 (Hf32O64)", "r²SCAN+rVV10": -1.4, "r²SCAN": -1.27, "PBEsol": -1.34, "LDA": -1.47, "HSE06": -1.3}, {"member": "n = 1 (Hf29Y2TiO63)", "r²SCAN+rVV10": -1.2, "r²SCAN": -1.18, "PBEsol": -1.17, "LDA": -1.25, "HSE06": -1.43}, {"member": "n = 2 (Hf26Y4Ti2O62)", "note": "In every method the polar cell lies 25% of the way from the pure phase to the antipolar phase, so its piezoelectric constants can be far from an undistorted one's.", "r²SCAN": -0.57, "PBEsol": -0.6, "LDA": -0.65, "HSE06": -0.58}]}, {"quantity": "the polar phase's d33 with its plane clamped, in pm/V", "methods_and_checks": ["DFT, for one domain at 0 K, from structures that the learned potential PET-MAD proposed. Each functional has its own relaxations. Signs are for an axis along the polarisation, as counted from the fluorite structure. This quantity wasn't checked against measurements in HfO2 or ZrO2."], "members": [{"member": "n = 0 (Hf32O64)", "r²SCAN+rVV10": -3.42, "r²SCAN": -3.1, "PBEsol": -3.42, "LDA": -3.64, "HSE06": -3.11}, {"member": "n = 1 (Hf29Y2TiO63)", "r²SCAN+rVV10": -3.02, "r²SCAN": -2.97, "PBEsol": -3.06, "LDA": -3.15, "HSE06": -3.68}, {"member": "n = 2 (Hf26Y4Ti2O62)", "note": "In every method the polar cell lies 25% of the way from the pure phase to the antipolar phase, so its piezoelectric constants can be far from an undistorted one's.", "r²SCAN": -1.44, "PBEsol": -1.58, "LDA": -1.62, "HSE06": -1.44}]}, {"quantity": "the tetragonal phase's mean static permittivity", "methods_and_checks": ["DFT, for one domain at 0 K, from structures that the learned potential PET-MAD proposed. Each functional has its own relaxations. Against measurements, the static permittivity of stress-free cells in r²SCAN+rVV10 had errors of −31 to +145% (8 values) in HfO2 and its alloys and −11 to +27% (6 values) in ZrO2 and its alloys."], "members": [{"member": "n = 0 (Hf32O64)", "r²SCAN+rVV10": 79.6, "r²SCAN": 122.1, "PBEsol": 85.4, "LDA": 56.2, "HSE06": 81.3}, {"member": "n = 1 (Hf29Y2TiO63)", "note": "In HSE06 the tetragonal cell has distorted with the cell's own period, and only 71% of the Hf and Zr that could have eight bonds keep them. That can halve its permittivity. The other methods are in a less distorted form.", "r²SCAN+rVV10": 38.4, "r²SCAN": 44.5, "PBEsol": 41.4, "LDA": 37.6, "HSE06": 39.4}, {"member": "n = 2 (Hf26Y4Ti2O62)", "note": "In every method the tetragonal cell has distorted with the cell's own period, and only 41 to 46% of the Hf and Zr that could have eight bonds keep them. That can halve its permittivity.", "r²SCAN+rVV10": 28.9, "r²SCAN": 30.0, "PBEsol": 30.3, "LDA": 29.0, "HSE06": 28.7}], "agreement": {"margin": 0.6, "all methods": {"on_each_member's_sign": {"agree": 3, "disagree": 0}, "on_each_pair's_order": {"agree": 3, "disagree": 0}}, "r²SCAN against r²SCAN+rVV10": {"on_each_member's_sign": {"agree": 3, "disagree": 0}, "on_each_pair's_order": {"agree": 3, "disagree": 0}, "mean_difference": 16.6, "mean_absolute_difference_as_percent_of_the_mean_size": 33.8, "mean_absolute_difference_in_changes_between_members_as_percent_of_their_mean_size": 81.7}, "PBEsol against r²SCAN+rVV10": {"on_each_member's_sign": {"agree": 3, "disagree": 0}, "on_each_pair's_order": {"agree": 3, "disagree": 0}, "mean_difference": 3.4, "mean_absolute_difference_as_percent_of_the_mean_size": 6.9, "mean_absolute_difference_in_changes_between_members_as_percent_of_their_mean_size": 8.7}, "LDA against r²SCAN+rVV10": {"on_each_member's_sign": {"agree": 3, "disagree": 0}, "on_each_pair's_order": {"agree": 3, "disagree": 0}, "mean_difference": -8.03, "mean_absolute_difference_as_percent_of_the_mean_size": 16.5, "mean_absolute_difference_in_changes_between_members_as_percent_of_their_mean_size": 46.4}, "HSE06 against r²SCAN+rVV10": {"on_each_member's_sign": {"agree": 3, "disagree": 0}, "on_each_pair's_order": {"agree": 3, "disagree": 0}, "mean_difference": 0.833, "mean_absolute_difference_as_percent_of_the_mean_size": 2.0, "mean_absolute_difference_in_changes_between_members_as_percent_of_their_mean_size": 3.7}}}, {"quantity": "the monoclinic phase's mean static permittivity", "methods_and_checks": ["DFT, for one domain at 0 K, from structures that the learned potential PET-MAD proposed. Each functional has its own relaxations. Against measurements, the static permittivity of stress-free cells in r²SCAN+rVV10 had errors of −31 to +145% (8 values) in HfO2 and its alloys and −11 to +27% (6 values) in ZrO2 and its alloys."], "members": [{"member": "n = 0 (Hf32O64)", "r²SCAN+rVV10": 17.3, "r²SCAN": 17.6, "PBEsol": 18.2, "LDA": 17.5, "HSE06": 17.0}, {"member": "n = 1 (Hf29Y2TiO63)", "r²SCAN+rVV10": 17.4, "r²SCAN": 17.8, "PBEsol": 18.3, "LDA": 17.5, "HSE06": 17.1}, {"member": "n = 2 (Hf26Y4Ti2O62)", "r²SCAN+rVV10": 18.1, "r²SCAN": 18.8, "PBEsol": 18.9, "LDA": 17.9, "HSE06": 19.1}], "agreement": {"margin": 0.2, "all methods": {"on_each_member's_sign": {"agree": 3, "disagree": 0}, "on_each_pair's_order": {"agree": 2, "disagree": 0, "too_close_to_tell": 1}}, "r²SCAN against r²SCAN+rVV10": {"on_each_member's_sign": {"agree": 3, "disagree": 0}, "on_each_pair's_order": {"agree": 2, "disagree": 0, "too_close_to_tell": 1}, "mean_difference": 0.467, "mean_absolute_difference_as_percent_of_the_mean_size": 2.7, "mean_absolute_difference_in_changes_between_members_as_percent_of_their_mean_size": 50.0}, "PBEsol against r²SCAN+rVV10": {"on_each_member's_sign": {"agree": 3, "disagree": 0}, "on_each_pair's_order": {"agree": 2, "disagree": 0, "too_close_to_tell": 1}, "mean_difference": 0.867, "mean_absolute_difference_as_percent_of_the_mean_size": 4.9, "mean_absolute_difference_in_changes_between_members_as_percent_of_their_mean_size": 12.5}, "LDA against r²SCAN+rVV10": {"on_each_member's_sign": {"agree": 3, "disagree": 0}, "on_each_pair's_order": {"agree": 2, "disagree": 0, "too_close_to_tell": 1}, "mean_difference": 0.0333, "mean_absolute_difference_as_percent_of_the_mean_size": 0.9, "mean_absolute_difference_in_changes_between_members_as_percent_of_their_mean_size": 50.0}, "HSE06 against r²SCAN+rVV10": {"on_each_member's_sign": {"agree": 3, "disagree": 0}, "on_each_pair's_order": {"agree": 2, "disagree": 0, "too_close_to_tell": 1}, "mean_difference": 0.133, "mean_absolute_difference_as_percent_of_the_mean_size": 3.0, "mean_absolute_difference_in_changes_between_members_as_percent_of_their_mean_size": 162.5}}}]}